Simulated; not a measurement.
{"formula": "LaTa2O6", "space_group": "C2/m", "property": "Bader charges", "method": {"name": "r²SCAN, with Bader's analysis of the density", "program": "our DFT code", "known_error": "In our tests on over 100 crystals, our DFT code's and VASP's mean charges of an element differed by 0.01 e in the median, and by about 0.3 e at most, in perchlorates, where our DFT code's match a calculation with all the electrons."}, "notes": ["Sites are numbered by element in the order of the structure's list, and are given only where an element's atoms differ by 0.05 e or more.", "A Bader charge is not an oxidation state: in a salt it's usually smaller, and in an alloy it also counts how the atoms share the space.", "Our own script averages the atoms' charges, and gives any maximum of the density on a bond between two like atoms of a non-metal or metalloid to those atoms.", "Electrons between the atoms, as in an electride, count as an atom's unless the density has a maximum there.", "The values leave out spin–orbit coupling."], "structure": {"cell": {"a": 9.59, "b": 4.053, "c": 7.266, "beta": 114.95}, "sites": [["La", "2a", 0, 0, 0], ["Ta", "4i", 0.183, 0, 0.5949], ["O", "4i", 0.0108, 0, 0.6779], ["O", "4i", 0.3072, 0, 0.4074], ["O", "4i", 0.3426, 0, 0.8602]], "relaxed_in": "r²SCAN", "starting_structure": "a calculated one from the Alexandria database"}, "values": {"mean_charges_e": {"La": 2.27, "Ta": 2.79, "O": -1.31}, "charges_of_unlike_sites_e": {"O1": -1.3, "O2": -1.34, "O3": -1.28}, "mean_basin_volumes_Å3": {"La": 19.4, "Ta": 9.7, "O": 14.9}}, "ground_state": {"method": "r²SCAN", "program": "our DFT code", "energy_above_hull_meV_per_atom": 87, "magnetic_order": "none"}, "run_times": {"this_property": ["Our DFT code, r²SCAN single point with Bader charges (9 atoms, 720 k-points): 10 s on 16 vCPUs (AMD EPYC)."]}}